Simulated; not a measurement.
{"formula": "C12H28B10Si2", "space_group": "C2/m", "property": "refractive index and optical absorption", "method": {"name": "r²SCAN+rVV10 by independent particles, moved to HSE06's gap, without excitons, local fields, phonons or spin–orbit coupling", "program": "dft", "known_error": "In our tests on three crystals of molecules or rare-gas atoms the refractive index was 6 to 9% too high, partly because their relaxed cells are denser than the measured ones."}, "notes": ["The onsets rest on HSE06's gap, which is too narrow in such crystals, and leave out excitons, which lower a real edge and so take back much of that error, or reverse it. In our two tests, that gap lay 0.3 and 0.4 eV above the measured edge of absorption.", "The remaining notes are on the crystal's structure and ground state.", "In a crystal of molecules, the gap in r²SCAN+rVV10 was typically 35 to 45% narrower than by G₀W₀ in our tests."], "structure": {"cell": {"a": 21.671, "b": 7.438, "c": 6.706, "beta": 107.86}, "sites": [["Si", "4i", 0.2075, 0, 0.2692], ["B", "4i", 0.457, 0, 0.2432], ["B", "8j", 0.0301, 0.3802, 0.3371], ["B", "8j", 0.0381, 0.3063, 0.5965], ["C", "4i", 0.1784, 0, 0.5034], ["C", "4i", 0.297, 0, 0.3541], ["C", "4i", 0.3557, 0, 0.3991], ["C", "4i", 0.4247, 0, 0.4481], ["C", "8j", 0.1784, 0.205, 0.1081], ["H", "4i", 0.1253, 0, 0.4504], ["H", "4i", 0.4219, 0, 0.0695], ["H", "8j", 0.0565, 0.3007, 0.2341], ["H", "8j", 0.0697, 0.1781, 0.6646], ["H", "8j", 0.1254, 0.2023, 0.0514], ["H", "8j", 0.1927, 0.3287, 0.1983], ["H", "8j", 0.1954, 0.2112, 0.9711], ["H", "8j", 0.1941, 0.1196, 0.6]], "relaxed_in": "r²SCAN+rVV10", "starting_structure": "a measured one from the Crystallography Open Database"}, "values": {"refractive_index_at_long_wavelengths": 1.7, "electronic_permittivity": 2.88, "refractive_index_at_589_nm": 1.73, "refractive_index_at_589_nm_by_polarisation": {"at 4° from c": 1.65, "along b": 1.65, "nearly perpendicular to the bc plane": 1.88}, "birefringence_at_long_wavelengths": 0.205, "birefringence_at_589_nm": 0.235, "abbe_number": 33, "onset_of_direct_absorption_at_1_per_μm_eV": 5.44, "onset_above_band_gap_eV": 0.02, "onset_of_direct_absorption_at_10_per_μm_eV": 5.47, "direct_absorption_at_589_nm_per_μm": 0, "efficiency_of_an_ideal_solar_cell_0.5_μm_thick_by_direct_absorption_percent": 0.0}, "ground_state": {"method": "r²SCAN+rVV10", "program": "dft", "energy_above_hull_meV_per_atom": 144, "magnetic_order": "none"}, "notes_on_the_results": {"notes": ["Every transition is moved up by 0.86 eV, which makes the least direct gap 5.41 eV, as in HSE06. That is also its band gap.", "The transition across r²SCAN+rVV10's least direct gap, at Γ, is weak: its Kane energy 2|p|²/m is 0.02 eV, as a mean over polarisations. The first transition at that point whose mean Kane energy is 1 eV or more lies 0.06 eV higher. But absorption is strong just above that gap, so the transition across the least direct gap doesn't describe the edge.", "Some polarisation reaches 1 per μm at 5.43 eV, and at 5.64 eV all of them do, a spread of 0.21 eV. The first polarisation lies nearly perpendicular to the bc plane and the last along b, 90° apart.", "Up to 12 eV, the mean ε₂, smoothed by 0.1 eV, has peaks of 5.3 at 5.7 eV, 4.2 at 7.4 eV, 3.0 at 9.5 eV and 5.1 at 11.1 eV."]}, "run_times": {"this_property": ["HSE06 single point with band energies (52 atoms, 9 k-points, bands at 7 k-points): 18 s on 16 vCPUs (AMD EPYC).", "r²SCAN+rVV10 single point with independent-particle optics (52 atoms, 36 k-points, 18-point k-mesh for the optics, 182 bands, k·p interpolation between the k-points): 22 s on 16 vCPUs (AMD EPYC).", "r²SCAN+rVV10 single point with independent-particle optics (52 atoms, 36 k-points, 1 k-point for the optics, 85 empty bands): 23 s on 16 vCPUs (AMD EPYC).", "Together these used 17 vCPU-minutes."]}}